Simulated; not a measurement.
{"formula": "Pd8Se", "space_group": "I4/mmm", "property": "phonon spectrum", "method": {"name": "harmonic phonons by finite displacements in r²SCAN", "program": "Our DFT code for the forces and phonopy 4.13 for the interpolation, with our own scripts for the force constants and sums", "known_error": "In our tests of r²SCAN, 11 of 136 crystals with a measured structure had an imaginary mode, and in 7 crystals whose lowest mode was at 20i to 73i cm⁻¹, VASP's lay within 9 cm⁻¹ of it."}, "notes": ["The force constants are from frozen waves at 8 distinct wavevectors, on a superlattice that is at least 16 Å across.", "The electrons are smeared by 0.15 eV, which weakens any anomaly that comes from the Fermi surface.", "The zone's boundary is listed only where a wave doubles the cell.", "In a metal an imaginary mode can depend on the functional: in our test on a compound without moments, one of about 70i cm⁻¹ in r²SCAN was a real 75 in PBEsol.", "The k-points can move a metal's low modes far: in our tests a denser mesh raised one by half in one metal, and made a large imaginary one real in another.", "The dispersion's lines are in the reciprocal axes of the conventional cell, and run from Γ up to the wave that doubles the primitive cell. A point with * is interpolated, which is least sure for the lowest branches, and can make a real mode imaginary.", "A negative frequency is an imaginary one.", "Wavevectors q are in the reciprocal axes of the conventional cell. After ≡ comes the shortest equivalent one."], "caution": "Some of these results are doubtful; see the notes after them.", "structure": {"cell": {"a": 8.33, "c": 3.933}, "sites": [["Pd", "8h", 0.3324, 0.3324, 0], ["Pd", "8i", 0.3336, 0, 0], ["Se", "2a", 0, 0, 0]], "relaxed_in": "r²SCAN", "starting_structure": "a calculated one from the Alexandria database"}, "values": {"has_imaginary_modes": true, "most_imaginary_frequency_cm-1": -106, "most_imaginary_at": "Γ", "highest_frequency_cm-1": 216, "optical_frequencies_at_gamma_cm-1": [-106, -86, -86, 87, 88, 88, 105, 112, 121, 121, 124, 132, 151, 155, 155, 164, 177, 177, 183, 183, 184, 184, 189, 189], "frequencies_at_zone_boundary_cm-1": {"q = (1/2, 0, 1/2)": [-87, -69, 32, 53, 74, 82, 83, 83, 91, 92, 105, 111, 114, 115, 116, 130, 143, 148, 155, 170, 180, 182, 183, 192, 198, 201, 216], "q = (1/2, 1/2, 0)": [-80, -48, 31, 50, 52, 65, 65, 74, 93, 106, 108, 111, 134, 134, 135, 136, 137, 137, 148, 164, 170, 175, 185, 189, 195, 199, 210], "q = (0, 0, 1) ≡ (1, 0, 0)": [-51, -51, -51, -31, 55, 55, 55, 75, 75, 101, 119, 125, 129, 129, 139, 148, 149, 150, 156, 156, 166, 166, 183, 183, 195, 200, 210]}, "dispersion_cm-1": {"(ζ, 0, 0)": {"ζ = 0": [-106, -86, -86, 0, 0, 0, 87, 88, 88, 105, 112, 121, 121, 124, 132, 151, 155, 155, 164, 177, 177, 183, 183, 184, 184, 189, 189], "ζ = 1/2*": [-81, -71, -27, -6, 41, 57, 75, 81, 95, 99, 114, 118, 120, 133, 135, 138, 143, 154, 157, 167, 173, 173, 177, 181, 200, 202, 203], "ζ = 1": [-51, -51, -51, -31, 55, 55, 55, 75, 75, 101, 119, 125, 129, 129, 139, 148, 149, 150, 156, 156, 166, 166, 183, 183, 195, 200, 210]}, "(ζ, ζ, 0)": {"ζ = 0": [-106, -86, -86, 0, 0, 0, 87, 88, 88, 105, 112, 121, 121, 124, 132, 151, 155, 155, 164, 177, 177, 183, 183, 184, 184, 189, 189], "ζ = 1/4*": [-94, -70, -57, 28, 30, 54, 80, 80, 81, 110, 115, 117, 125, 126, 132, 138, 146, 160, 161, 162, 169, 178, 182, 187, 193, 194, 204], "ζ = 1/2": [-80, -48, 31, 50, 52, 65, 65, 74, 93, 106, 108, 111, 134, 134, 135, 136, 137, 137, 148, 164, 170, 175, 185, 189, 195, 199, 210]}, "(0, 0, ζ)": {"ζ = 0": [-106, -86, -86, 0, 0, 0, 87, 88, 88, 105, 112, 121, 121, 124, 132, 151, 155, 155, 164, 177, 177, 183, 183, 184, 184, 189, 189], "ζ = 1/2*": [-88, -88, 48, 48, 59, 66, 80, 91, 91, 94, 99, 101, 113, 113, 132, 132, 144, 153, 163, 166, 177, 177, 184, 196, 202, 202, 205], "ζ = 1": [-51, -51, -51, -31, 55, 55, 55, 75, 75, 101, 119, 125, 129, 129, 139, 148, 149, 150, 156, 156, 166, 166, 183, 183, 195, 200, 210]}}, "density_of_states": {"bin_width_cm-1": 20, "percent_of_modes": [1, 3, 4, 6, 11, 13, 13, 8, 12, 12, 7], "percent_imaginary": 9.9}, "mean_frequency_cm-1": null, "zero_point_energy_meV_per_atom": null, "vibrational_entropy_J_per_K_mol_atoms": null, "isochoric_heat_capacity_J_per_K_mol_atoms": null}, "ground_state": {"method": "r²SCAN", "program": "our DFT code", "energy_above_hull_meV_per_atom": 75, "magnetic_order": "none"}, "notes_on_the_results": {"notes": ["The imaginary modes weren't calculated again with more k-points, although too few can make one where the bands are steep.", "There are imaginary modes at 8 of the 8 wavevectors that were calculated. The lowest calculated mode is 106i cm⁻¹ at Γ. It has 91% of its kinetic energy on Se, and moves the atoms mostly along c. Se moves furthest. So the crystal, as calculated, would distort at 0 K, unless zero-point motion prevents it. Heat can make such a structure stable, which harmonic phonons can't show.", "The sums over the modes don't count as values, since they need every mode to be real. With every imaginary mode, which is 9.9% of all, taken as a real one of the same size, the sums over the zone give a mean frequency of 124 cm⁻¹, a zero-point energy of 23.0 meV per atom, and at 298 K an entropy of 41.5 and a heat capacity of 24.1 J/(K·mol of atoms)."]}, "run_times": {"this_property": ["Our DFT code, r²SCAN single point (9 atoms, 648 k-points): 22 s on 4 vCPUs (Intel Xeon).", "Our DFT code, r²SCAN single point, 44 runs: from 32 s (9 atoms, 648 k-points) to 8.6 min (54 atoms, 108 k-points) on 16 vCPUs, summing to 2.3 h.", "phonopy, phonon spectrum and thermal properties from given force constants (9 atoms): 2 s on 4 vCPUs (AMD EPYC).", "phonopy, phonon density of states from given force constants (9 atoms): 1 s on 4 vCPUs (AMD EPYC).", "phonopy, phonon dispersion from given force constants (9 atoms): 1 s on 4 vCPUs (AMD EPYC).", "Together these used 36 vCPU-hours."]}}